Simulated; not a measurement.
{"series": "A molecule breaks one of a surface atom's bonds (the etchant: F₂; the proton's relay: none; the surface: Ge(110), with one F on each top Ge atom; the site: 1; the atom's end groups at first: F; the kind of bond: one to the solid; the earlier steps' gas: F₂)", "what_changes": "the number of earlier steps on that atom, and where an atom has unlike bonds the one that breaks", "about": "These values are gathered from the members' own records, and the series may have further members that aren't given here. A pair of members is compared in the methods that have both. The methods disagree on it if two put it in opposite orders, each by more than any stated margin, and it's otherwise too close to tell if one is within that margin. Signs are counted likewise. A percentage is null where the mean size is within the margin. Agreement between methods doesn't show that they're right.", "quantities": [{"quantity": "the reaction energy, in eV", "methods_and_checks": ["Plane-wave PAW DFT on slabs in VASP 6.6.1, with no zero-point terms. A learned potential proposed the structures, r²SCAN+rVV10 converged them, and any other method is a single point on those. Where 17 saddles from the same search were set against experiments, mostly for small molecules on silicon and metals, r²SCAN+rVV10's energy from the gas was off by 0.38 eV on average (70% of their mean size), and too low in 16. Against seven measured activation energies of eliminations from silanes, halodisilanes and germanes in the gas, r²SCAN+rVV10 with zero-point terms was off by 0.18 eV on average (8%), and missed our mark on the changes between like reactions (0.28 eV off, or about 100% of their mean size). On those molecules ωB97M-V (7%) and CCSD(T) (5%) met our marks. The highest step of one atom's removal didn't predict the measured activation energies of eight whole etches of Si and SiO₂, and missed our mark. Three of those, all by halogens or their atoms, had a stage for which no path to a stable product was found, and the other five were off by 0.8 eV on average (about 80%). These checks, and any counts of repeated searches, are from calculations in our DFT code, another code. The quickest 26 of 28 steps that were searched afresh in both codes had the same sort of outcome, though in one a search found only a part of the path. Their r²SCAN+rVV10 barriers and other energies differed by a mean 0.018 eV (under 2%), and by at most 0.05 eV but for two reaction energies (0.13 and 0.28 eV), whose searches probably found different products. The other 2 weren't compared. RPBE has no dispersion term, so can put a state that dispersion binds, as it does a large adsorbed molecule, far too high. The methods' agreement is therefore also counted without it."], "members": [{"member": "0, (*Ge)(*GeF)₂GeF, bond to *Ge (a back bond)", "note": "Its own record lists a doubt. A search for the etchant's first reaction there has a record of its own. In the surface after the step F86 lies 2.3 Å under Ge49, where it may not get directly from the gas.", "r²SCAN+rVV10": -6.22, "HSE06-D3(BJ)": -5.81, "rev-vdW-DF2": -5.95, "RPBE": -5.49}, {"member": "1, (*Ge)(*GeF)GeF₂, bond to *GeF (a chain bond)", "note": "Its own record lists a doubt. A search for the etchant's first reaction there has a record of its own. Earlier steps pressed their atoms into a tight place, and the value includes the relief of any strain there. It's to the lowest product found. The path's own is -6.06 eV in r²SCAN+rVV10.", "r²SCAN+rVV10": -6.39, "HSE06-D3(BJ)": -6.05, "rev-vdW-DF2": -5.86, "RPBE": -5.01}], "agreement": {"margin": 0.03, "all methods but RPBE": {"on_each_member's_sign": {"agree": 2, "disagree": 0}, "on_each_pair's_order": {"agree": 0, "disagree": 1}}, "all methods": {"on_each_member's_sign": {"agree": 2, "disagree": 0}, "on_each_pair's_order": {"agree": 0, "disagree": 1}}, "HSE06-D3(BJ) against r²SCAN+rVV10": {"on_each_member's_sign": {"agree": 2, "disagree": 0}, "on_each_pair's_order": {"agree": 1, "disagree": 0}, "mean_difference": 0.375, "mean_absolute_difference_as_percent_of_the_mean_size": 5.9, "mean_absolute_difference_in_changes_between_members_as_percent_of_their_mean_size": 41.2}, "rev-vdW-DF2 against r²SCAN+rVV10": {"on_each_member's_sign": {"agree": 2, "disagree": 0}, "on_each_pair's_order": {"agree": 0, "disagree": 1}, "mean_difference": 0.4, "mean_absolute_difference_as_percent_of_the_mean_size": 6.3, "mean_absolute_difference_in_changes_between_members_as_percent_of_their_mean_size": 152.9}, "RPBE against r²SCAN+rVV10": {"on_each_member's_sign": {"agree": 2, "disagree": 0}, "on_each_pair's_order": {"agree": 0, "disagree": 1}, "mean_difference": 1.05, "mean_absolute_difference_as_percent_of_the_mean_size": 16.7, "mean_absolute_difference_in_changes_between_members_as_percent_of_their_mean_size": 382.4}}}]}